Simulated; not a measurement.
{"formula": "La2Co2O3Se2", "space_group": "I4/mmm", "property": "a calculation that gave no result", "of": {"calculation": "magnetocrystalline anisotropy", "settings": {"functional": "r2SCAN", "self-consistent": false}}, "method": {"name": "magnetocrystalline anisotropy, for the crystal as relaxed in r²SCAN", "program": "dft"}, "notes": ["The remaining notes are on the crystal's structure and ground state.", "r²SCAN can choose the wrong magnetic order, or give one to a crystal that really has none.", "r²SCAN puts the magnetic metals Cr, Fe and Co too low in energy beside many of their compounds, so this crystal's energy above the hull may be too high."], "caution": "The crystal's structure or ground state is in some doubt; see the notes after the results.", "structure": {"cell": {"a": 4.062, "c": 18.537}, "sites": [["La", "4e", 0, 0, 0.1834], ["Co", "4c", 0, 0.5, 0], ["O", "2a", 0, 0, 0], ["O", "4d", 0, 0.5, 0.25], ["Se", "4e", 0, 0, 0.4063]], "relaxed_in": "r²SCAN", "starting_structure": "a measured one from the Crystallography Open Database"}, "ground_state": {"method": "r²SCAN", "program": "dft", "energy_above_hull_meV_per_atom": 33, "magnetic_order": "antiferromagnetic"}, "notes_on_the_results": {"notes": ["The anisotropy is not settled, since the spins' response to spin–orbit coupling comes out unstable. An unstable response may be the method's fault, or the calculated collinear order may be no minimum.", "The remaining notes are on the crystal's structure and ground state.", "In its magnetic order, a distortion shifts atoms by up to 0.02 Å, which is averaged out in the structure that is given.", "Without a U, the gap in r²SCAN of a compound with moments on an open d shell can be several times too narrow."]}, "run_times": {"this_calculation": ["r²SCAN single point with force-theorem magnetic anisotropy, stopped by an error, 3 runs (36 atoms, 45 k-points, spin-polarised): 2.4 to 4.4 min each on 16 vCPUs (AMD EPYC), summing to 9.2 min."]}}